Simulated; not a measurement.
{"formula": "Sm2O2(CN2)", "space_group": "P-3m1", "property": "electronic permittivity and Born charges", "method": {"name": "HSE06 perturbation theory, with the ions held, on the structure from r²SCAN", "program": "our DFT code", "known_error": "In our tests of HSE06 on 19 crystals without moments, the electronic permittivity was typically 2% from the measured one, and at worst 35% too low, but no tested crystal had 4f in the core."}, "notes": ["The indices and the reflectance, at normal incidence, hold well below the gap and above the vibrations, and the polarisability is by Clausius and Mossotti's relation. A single permittivity is a mean over directions, and the single index and the reflectance follow from the mean electronic permittivity. The principal indices are listed lowest first, and the birefringence is their spread.", "Tensors have x along a and y in the plane of a and b, and a Born tensor is that of the atom at its site's listed position, with a row for each direction of the field.", "The structure's stability wasn't tested in HSE06.", "The remaining notes are on the crystal's structure and ground state.", "Sm is calculated as trivalent, with its 4f electrons held in the core, so their moment and levels are left out. Its PAW file is pslibrary's, regenerated with an added f projector that was set by agreement with VASP.", "Sm's empty 4f level may really lie below the conduction band, and narrow the gap.", "The gap in r²SCAN is usually too narrow, unless a real 4f level lies inside it."], "values": {"electronic_permittivity": 3.73, "refractive_index": 1.93, "principal_refractive_indices": [1.833, 1.833, 2.114], "birefringence": 0.282, "reflectance_below_the_gap": 0.101, "electronic_polarisability_Å3_per_formula_unit": 11.9, "electronic_permittivity_tensor": [[3.36, 0, 0], [0, 3.36, 0], [0, 0, 4.47]], "born_charges_e": [{"site": "Sm", "mean": 3.92, "tensor": [[3.86, 0, 0], [0, 3.86, 0], [0, 0, 4.03]]}, {"site": "C", "mean": 1.7, "tensor": [[-0.15, 0, 0], [0, -0.15, 0], [0, 0, 5.4]]}, {"site": "O", "mean": -2.61, "tensor": [[-2.56, 0, 0], [0, -2.56, 0], [0, 0, -2.7]]}, {"site": "N", "mean": -2.16, "tensor": [[-1.23, 0, 0], [0, -1.23, 0], [0, 0, -4.03]]}]}, "structure": {"cell": {"a": 3.828, "c": 8.269}, "sites": [["Sm", "2d", "1/3", "2/3", 0.3207], ["C", "1a", 0, 0, 0], ["O", "2d", "1/3", "2/3", 0.6031], ["N", "2c", 0, 0, 0.1485]], "relaxed_in": "r²SCAN", "starting_structure": "a calculated one from the Materials Project"}, "ground_state": {"method": "r²SCAN", "program": "our DFT code", "energy_above_hull_meV_per_atom": 0, "magnetic_order_without_4f_moments": "none"}, "run_times": {"this_property": ["Our DFT code, HSE06 single point (7 atoms, 36 k-points): 15 s on 16 vCPUs (AMD EPYC).", "Our DFT code, HSE06 DFPT permittivity and Born charges with their ground state (7 atoms, 36 k-points, 36-point k-mesh for the field's response in a reduced basis, 560-point k-mesh for the sum of the electric susceptibility, 4×4×4 k-mesh for the exact exchange in that response): 14 min on 32 vCPUs (Intel Xeon).", "Together these used 7.3 vCPU-hours."]}}